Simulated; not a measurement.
{"formula": "SeCl4", "space_group": "C2/c", "property": "relaxed structure and ground state", "method": {"name": "r²SCAN", "program": "VASP 6.6.1", "in_general": "The crystal is relaxed with density functional theory in VASP, a plane-wave PAW code, using r²SCAN, a meta-GGA functional, with spin. DFT starts from a learned potential's guess (PET-MAD or PET-OMat) where that lies near the starting structure, and from the starting structure too where the guess goes far. A few collinear magnetic orders are tried wherever a moment survives, and the relaxation keeps the starting symmetry unless such an order lowers it. All this is at 0 K, for perfectly ordered crystals, without zero-point energy, spin–orbit coupling, a Hubbard U or long-range dispersion forces. VASP gives the energies, forces and stresses, and our own optimiser moves the atoms and the cell, with the stress corrected for the finite cutoff."}, "structure": {"cell": {"a": 16.797, "b": 10.136, "c": 15.135, "beta": 116.69}, "sites": [["Se", "8f", 0.0017, 0.2332, 0.3887], ["Se", "8f", 0.138, 0.4784, 0.8171], ["Cl", "8f", 0.0007, 0.4943, 0.8717], ["Cl", "8f", 0.0013, 0.0165, 0.3752], ["Cl", "8f", 0.106, 0.2453, 0.0678], ["Cl", "8f", 0.1117, 0.2456, 0.5378], ["Cl", "8f", 0.1259, 0.2606, 0.8087], ["Cl", "8f", 0.1253, 0.25, 0.312], ["Cl", "8f", 0.2342, 0.4923, 0.756], ["Cl", "8f", 0.2358, 0.4851, 0.9741]], "relaxed_in": "r²SCAN", "starting_structure": "a measured one from the Crystallography Open Database", "before_relaxation": {"space_group": "C2/c", "cell": {"a": 16.548, "b": 9.81, "c": 15.029, "beta": 116.95}, "sites": [["Se", "8f", 0.0031, 0.2327, 0.3896], ["Se", "8f", 0.1404, 0.4714, 0.8175], ["Cl", "8f", 0.0012, 0.486, 0.8734], ["Cl", "8f", 0.0019, 0.0126, 0.3757], ["Cl", "8f", 0.1036, 0.2456, 0.0665], ["Cl", "8f", 0.114, 0.2448, 0.5376], ["Cl", "8f", 0.1299, 0.2492, 0.8092], ["Cl", "8f", 0.1309, 0.2475, 0.3143], ["Cl", "8f", 0.2363, 0.4841, 0.7573], ["Cl", "8f", 0.239, 0.4748, 0.9737]]}}, "values": {"volume_Å3_per_atom": 28.78, "density_g_per_cm3": 2.55, "formation_energy_eV_per_atom": -0.443, "cohesive_energy_eV_per_atom": 1.97, "band_gap_eV": 3.23, "least_direct_gap_eV": 3.29, "magnetic_order": "none"}, "measured": ["Measured at an unlisted temperature: a = 16.548 Å, b = 9.810 Å, c = 15.029 Å and β = 116.95° (Zeitschrift für Naturforschung B 36, 1516, 1981; COD 7221331). The relaxed volume is 5.9% larger. In the measured cell, the relaxed fractional coordinates put every atom within 0.13 Å of its measured place."], "notes_on_the_results": {"notes": ["Relaxed SeCl₄: space group C2/c, 40 atoms in the primitive cell, 28.78 Å³ per atom, 2.55 g/cm³", "Neighbours: Se1 and Se2 have 6 Cl (3 at 2.19 to 2.21 and 3 at 2.76 to 2.83 Å) [SeCl₃ trigonal pyramid]. Cl1 and Cl6 have 3 Se at 2.76 to 2.83 Å. Cl2, Cl3, Cl4, Cl5, Cl7 and Cl8 have 1 Se at 2.19 to 2.21 Å.", "The strongest bonds, judged by their lengths, form separate Se₄Cl₁₆ groups, and the shortest contact between those is Cl–Cl at 3.69 Å.", "Formation energy: −0.443 eV per atom, from trigonal Se (space group P3_121) and Cl₂ molecules.", "Cohesive energy: 1.97 eV per atom, from free atoms. The elements' own are Se 2.53, Cl 1.28. These all leave out spin–orbit coupling, which usually lowers a free atom's energy more than a bound one's, and so would probably lower the crystal's cohesive energy by up to about 0.05 eV per atom.", "Magnetism: no moments survive from a start with parallel spins.", "Band gap (r²SCAN): 3.23 eV, indirect, from a point near k = (0.78, 0.05, −0.44) to the zone-boundary point k = (0.5, 0.5, 0). The least direct gap is 3.29 eV, at a point near k = (0, 0.51, 0). Here k is in the reciprocal axes of the conventional cell."]}, "run_times": {"this_calculation": ["The learned potential PET-MAD, first guess at the structure, which DFT may not use (40 atoms): 12 s on 4 vCPUs (AMD EPYC).", "VASP, r²SCAN single point (40 atoms, 9 k-points, spin-polarised, light settings): 4.5 min on 16 vCPUs (AMD EPYC).", "The learned potential PET-OMat, finite-difference Hessian to precondition DFT's relaxation, 2 runs (40 atoms): 14 s each on 4 vCPUs (AMD EPYC).", "VASP, r²SCAN relaxation (40 atoms, 9 k-points, 6 steps): 16 min on 16 vCPUs (Intel Xeon).", "VASP, r²SCAN relaxation (40 atoms, 18 k-points, 3 steps): 9.9 min on 32 vCPUs (Intel Xeon).", "VASP, r²SCAN single point with band energies (40 atoms, 15 k-points, bands at 122 k-points): 48 min on 16 vCPUs (Intel Xeon).", "Together these used 24 vCPU-hours."]}}